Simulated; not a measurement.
{"formula": "RhUS3", "space_group": "Pnma", "property": "magnetic ground state among collinear orders", "method": {"name": "r²SCAN", "program": "dft", "known_error": "On compounds of Ce, Yb and the actinides in our tests, it told rightly whether a magnet has a net moment or is an antiferromagnet in 29 of 41, and gave moments to 30 of 43 that have no magnetic order."}, "notes": ["The moments are spins alone, and a site's is that within a sphere whose radius is about 0.4 of its atom's shortest bond.", "The values with spin–orbit coupling rest on a further run, with no atom moved and the spins started along c. All the others leave it out. A small change in an actinide's spin doesn't show that the coupling matters little.", "A partly filled 5f shell has several states in r²SCAN, and a calculation can end in one that is up to 0.1 eV per atom above the lowest, with another gap and another ranking of the magnetic orders.", "The moments on uranium are the spins alone, without the orbital moment, which opposes the spin and is usually as large or larger. The real moments on uranium, and their order, may be quite different, or they may vanish.", "r²SCAN puts the filled 5f levels of uranium too high and the empty ones too low, which can close a gap.", "r²SCAN can give a metal moments that are too large, or that the real one lacks, and can choose the wrong order."], "caution": "Some of these results are doubtful; see the notes after them.", "structure": {"cell": {"a": 7.132, "b": 8.635, "c": 6.064}, "sites": [["Rh", "4a", 0, 0, 0], ["U", "4c", 0.1166, 0.25, 0.4355], ["S", "4c", 0.4496, 0.25, 0.6477], ["S", "8d", 0.1813, 0.553, 0.6597]], "relaxed_in": "r²SCAN", "starting_structure": "a measured one from the Crystallography Open Database"}, "values": {"magnetic_order": "antiferromagnetic", "kind_of_order_is_decided_in_this_method": false, "net_moment_μB_per_formula_unit": 0.0, "site_moments_μB": {"Rh": [0.18, -0.18, 0.0], "U": [1.97, -1.97]}, "with_spin_orbit": {"sizes_of_spin_moments_μB": {"Rh": {"from": 0.0, "to": 0.17}, "U": 1.82}}, "without_it_on_the_same_k_points": {"sizes_of_spin_moments_μB": {"Rh": {"from": 0.0, "to": 0.17}, "U": 1.98}}, "list_of_orders": [{"order": "parallel spins", "energy_meV_per_magnetic_atom": 0}, {"order": "the ground state's order (spins opposed in none of the U–U pairs at 4.22 Å, half at 4.70 Å, all at 5.21 Å and half at 5.61 Å)", "energy_meV_per_magnetic_atom": 0.5}, {"order": "spins opposed in none of the U–U pairs at 4.22 Å, half at 4.70 Å, none at 5.21 Å and half at 5.61 Å", "energy_meV_per_magnetic_atom": 4.0}, {"order": "spins opposed in none of the U–U pairs at 4.22 Å, all at 4.70 Å, none at 5.21 Å and all at 5.61 Å", "energy_meV_per_magnetic_atom": 7.2}, {"order": "spins opposed in all of the U–U pairs at 4.22 Å, none at 4.70 Å, all at 5.21 Å and all at 5.61 Å", "energy_meV_per_magnetic_atom": 14.9}]}, "ground_state": {"method": "r²SCAN", "program": "dft", "energy_above_hull_meV_per_atom": 25}, "notes_on_the_results": {"notes": ["By their coarse meshes of k-points, the list's energies can be several meV off.", "The magnetic order is undecided, since the lowest states are too close to rank with confidence. One of them has a net moment of 2.3 μB per formula unit, and the values are for another. Spins are parallel out to 4.22 Å, and opposed in half of the U–U pairs at 4.69 Å and in all at 5.22 Å. The spins form (011) layers 1.8 to 3.1 Å apart, two up and two down. The pairs that S bridges at over 140° are U–S–U at 5.22 Å (144°), all opposed; and U–S–U at 5.61 Å (153°), half opposed.", "This is the lowest state found from 15 collinear starts. The list's distances and energies, per U, are from rougher runs with fewer k-points, on the structure relaxed from parallel spins. With the two compared states relaxed and with the full k-points, this state lies 1.2 meV per U below parallel spins. The list leaves out further states, from +9.1 up."]}}